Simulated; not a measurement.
{"material": "amorphous Si₆₅Al₂₃Ba₁₂ oxynitride with 19% N", "nominal_atomic_percent": {"Al": 8.81, "Ba": 4.59, "N": 11.73, "O": 49.99, "Si": 24.89}, "how_its_cells_were_made": "The learned potential PET-MAD-S 1.6 cooled 6 melts of about 98 atoms (starting temperature 3700 to 4300 K) at 81 to 95 K/ps, with its pressure corrected to DFT's, to 45% of their starting temperature, and then to 300 K in a few ps. VASP, in r²SCAN+rVV10 without spin, then relaxed each glass's atoms and volume at 0 K. Springs kept the hot anions from pairing. So fast a quench leaves more disorder than a real glass has, and the composition may really crystallise or unmix.", "cell": "Number 2 of 6. One cell's values scatter about the glass's.", "atoms_in_the_cell": {"Al": 8, "Ba": 5, "N": 12, "O": 49, "Si": 25}, "structure": {"method": "A learned potential's quench, last relaxed in r²SCAN+rVV10 by our DFT code.", "cubic_cell_side_angstrom": 11.177, "positions_angstrom": {"Al": [[1.78, 5.07, 3.96], [6.14, 5.39, 0.09], [9.57, 7.96, 2.63], [0.55, 0.06, 10.35], [1.3, 8.78, 1.03], [10.65, 2.96, 4.88], [5.86, 2.75, 1.72], [7.59, 3.77, 5.77]], "Ba": [[10.81, 5.94, 0.14], [1.51, 1.21, 2.48], [6.4, 6.92, 3.47], [11.02, 7.72, 5.95], [5.65, 2.37, 8.66]], "N": [[9.51, 6.85, 4.09], [5.68, 3.65, 5.46], [5.08, 1.81, 3.16], [0.97, 1.97, 10.63], [7.64, 8.56, 9.96], [3.4, 10.92, 4.1], [7.62, 2.95, 2.27], [3.99, 4.98, 7.54], [5.78, 7.24, 7.55], [7.51, 1.93, 4.81], [5.61, 10.79, 10.1], [0.48, 10.58, 8.6]], "O": [[3.84, 7.15, 9.29], [0.1, 4.64, 4.32], [5.7, 5.24, 9.57], [3.18, 5.63, 0.15], [2.08, 4.44, 2.38], [10.38, 2.55, 6.54], [1.92, 0.94, 7.0], [7.03, 8.24, 5.78], [5.7, 1.87, 0.23], [10.19, 7.47, 9.61], [1.18, 10.44, 0.56], [10.0, 1.97, 3.55], [7.01, 9.5, 1.2], [1.64, 7.7, 10.81], [9.93, 2.92, 9.14], [9.53, 4.86, 2.28], [6.62, 9.86, 7.82], [10.03, 0.63, 10.58], [5.18, 4.44, 1.38], [3.11, 3.29, 9.37], [6.02, 10.34, 3.41], [1.24, 2.43, 4.91], [3.43, 1.01, 10.45], [8.51, 6.95, 7.72], [7.26, 5.56, 5.85], [8.45, 9.15, 3.31], [7.93, 3.13, 7.42], [4.33, 11.1, 1.48], [2.1, 9.59, 6.18], [3.13, 4.77, 4.99], [4.66, 9.66, 6.27], [11.07, 8.15, 1.81], [9.05, 4.12, 4.8], [8.61, 7.4, 1.21], [10.89, 10.56, 6.29], [3.59, 2.6, 6.36], [1.52, 3.68, 7.3], [3.78, 8.17, 4.44], [1.63, 6.82, 3.97], [8.16, 0.42, 2.48], [7.74, 4.71, 0.25], [1.78, 5.6, 9.16], [3.18, 3.12, 0.8], [2.64, 8.53, 2.11], [9.86, 3.14, 0.52], [9.26, 9.32, 7.93], [6.15, 7.06, 0.59], [9.09, 0.74, 7.91], [3.85, 6.19, 2.61]], "Si": [[9.77, 5.26, 3.86], [8.39, 1.8, 3.33], [2.58, 2.4, 10.65], [4.68, 0.1, 3.09], [10.45, 2.18, 10.51], [7.39, 8.1, 0.45], [8.95, 8.05, 8.9], [5.88, 8.82, 6.82], [4.8, 0.51, 0.04], [7.25, 6.85, 6.73], [4.15, 4.13, 6.01], [5.93, 2.31, 4.5], [10.12, 10.67, 7.8], [7.45, 10.17, 2.62], [9.34, 2.37, 7.72], [1.21, 10.69, 7.04], [2.94, 7.44, 3.21], [1.97, 2.39, 6.34], [2.54, 4.41, 8.33], [6.61, 9.78, 9.42], [8.62, 3.87, 1.32], [2.62, 6.63, 10.2], [3.45, 9.65, 5.15], [3.44, 4.75, 1.51], [4.87, 6.15, 8.49]]}}, "density": {"method": "The volume that VASP's r²SCAN+rVV10 gave after the learned potential's quench.", "known_error": "It was 4% from the measured density (root mean square) in 45 oxide glasses and dense films.", "g_per_cm3": 3.04}, "thermal_conductivity": {"method": "Calculated by the harmonic theory of Allen and Feldman, in r²SCAN+rVV10 without spin, by our plane-wave PAW DFT code. That relaxed the cell's atoms again at its volume, to 0.003 eV/Å, and found its force constants by perturbation theory, at 500 eV and Γ. They were interpolated to 4×4×4 wavevectors, with the long-ranged forces of the Born charges. A mode's diffusivity sums its couplings to the others by the heat flux, and we gave that sum's delta function a Gaussian's standard deviation of 1.5 meV, which is four spacings of the lower half of the modes. The modes have Bose–Einstein statistics, and the structure is frozen at every temperature. Anharmonicity, the long free paths of sound waves, any electrons' heat and a film's interfaces are left out.", "known_error": "It usually reads low, and it failed its check on films. For about 55 bulk oxide glasses at room temperature, it gave a median 0.8 of the measured value, and 0.65 to 1.1 for eight in ten. About a quarter of those were measured as diffusivities, which we multiplied by our own heat capacities. For 19 oxide and nitride films the median was 0.8 too, but that range was 0.5 to 1.6, and it predicted the changes between one laboratory's films no better than assuming none. In–Zn and In–Ga–Zn oxides read 0.45 to 0.75, and no oxide of Hf or Zr could be checked. Other temperatures are nearly unchecked, and the cold values can be much lower still, as Si₃N₄'s was at 100 K.", "at_300_k_w_per_m_k": 0.862, "along_x_y_and_z_at_300_k_w_per_m_k": [0.842, 0.877, 0.868], "by_temperature_w_per_m_k": {"100 K": 0.393, "150 K": 0.574, "200 K": 0.702, "250 K": 0.794, "300 K": 0.862, "400 K": 0.954, "500 K": 1.01, "600 K": 1.05}}, "dielectric_response": {"method": "Perturbation theory in r²SCAN+rVV10 by our DFT code, on a shifted 2×2×2 mesh, with the ions' part from the harmonic modes at Γ. One soft mode can dominate that part in a cell.", "known_error": "These weren't themselves checked against measurements. In 356 oxide cells both constants were a median 2% above those of a method in VASP, whose static constant erred by about 25% against measured oxides. That one was 1.6 to 1.8 times too high for five of nine films with much La or Zr, and only 0.4 to 0.6 of the four highest measured constants, those of Nb₂O₅, SrTa₂O₆, LaLuO₃ and a bismuth borate.", "electronic_dielectric_constant": 2.71, "static_dielectric_constant": 7.51, "mean_born_charges_e": {"Al": 2.66, "Ba": 2.65, "N": -2.05, "O": -1.78, "Si": 3.09}}, "run_times": ["r²SCAN+rVV10 relaxation, perturbation theory with a field and Allen–Feldman sums in our DFT code (99 atoms): 428 s on 16 vCPUs (AMD EPYC)."]}